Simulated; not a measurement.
{"formula": "KF", "space_group": "Pm-3m", "property": "Bader charges", "method": {"name": "r²SCAN, with Bader's analysis of the density", "program": "our DFT code", "known_error": "In our tests on over 100 crystals, our DFT code's and VASP's mean charges of an element differed by 0.01 e in the median, and by about 0.3 e at most, in perchlorates, where our DFT code's match a calculation with all the electrons."}, "notes": ["A Bader charge is not an oxidation state: in a salt it's usually smaller, and in an alloy it also counts how the atoms share the space.", "Our own script averages the atoms' charges, and gives any maximum of the density on a bond between two like atoms of a non-metal or metalloid to those atoms.", "The remaining notes are on the crystal's structure and ground state.", "A real form can lie above another if it is made at high pressure or temperature. DFT can also misrank two forms, as r²SCAN puts rutile above anatase, and hcp Co above bcc.", "The gap of a halide in r²SCAN is typically 25 to 35% too narrow, by our tests."], "values": {"mean_charges_e": {"K": 0.87, "F": -0.87}, "mean_basin_volumes_Å3": {"K": 16.8, "F": 15.4}}, "structure": {"cell": {"a": 3.179}, "sites": [["K", "1a", 0, 0, 0], ["F", "1b", 0.5, 0.5, 0.5]], "relaxed_in": "r²SCAN", "starting_structure": "a calculated one from the Materials Project"}, "ground_state": {"method": "r²SCAN", "program": "our DFT code", "energy_above_hull_meV_per_atom": 57, "magnetic_order": "none"}, "notes_on_the_results": {"notes": ["The remaining notes are on the crystal's structure and ground state.", "The crystal lies 57 meV per atom above another structure of this formula, a measured one (COD 9008652) in space group Fm-3m."]}, "run_times": {"this_property": ["Our DFT code, r²SCAN single point with Bader charges (2 atoms, 1,372 k-points): 2 s on 4 vCPUs (AMD EPYC)."]}}